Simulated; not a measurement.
{"formula": "Nb8V2W", "space_group": "C2/m", "property": "Bader charges", "method": {"name": "r²SCAN, with Bader's analysis of the density", "program": "our DFT code", "known_error": "In our tests on over 100 crystals, our DFT code's and VASP's mean charges of an element differed by 0.01 e in the median, and by about 0.3 e at most, in perchlorates, where our DFT code's match a calculation with all the electrons."}, "notes": ["Sites are numbered by element in the order of the structure's list, and are given only where an element's atoms differ by 0.05 e or more.", "A Bader charge is not an oxidation state: in a salt it's usually smaller, and in an alloy it also counts how the atoms share the space.", "Our own script averages the atoms' charges, and gives any maximum of the density on a bond between two like atoms of a non-metal or metalloid to those atoms.", "Electrons between the atoms, as in an electride, count as an atom's unless the density has a maximum there.", "The values leave out spin–orbit coupling.", "The remaining notes are on the crystal's structure and ground state.", "A non-collinear magnetic order, of which none was calculated, may be lower.", "r²SCAN can give a metal moments that are too large, or that the real one lacks, and can choose the wrong order."], "structure": {"cell": {"a": 15.343, "b": 4.539, "c": 5.415, "beta": 89.65}, "sites": [["Nb", "4i", 0.0933, 0, 0.4462], ["Nb", "4i", 0.1828, 0, 0.9035], ["Nb", "4i", 0.3609, 0, 0.8149], ["Nb", "4i", 0.4541, 0, 0.2674], ["V", "4i", 0.2725, 0, 0.3687], ["W", "2a", 0, 0, 0]], "relaxed_in": "r²SCAN", "starting_structure": "a calculated one from the Alexandria database"}, "values": {"mean_charges_e": {"Nb": 0.07, "V": 0.22, "W": -1.01}, "charges_of_unlike_sites_e": {"Nb1": 0.07, "Nb2": 0.04, "Nb3": -0.03, "Nb4": 0.21}, "mean_basin_volumes_Å3": {"Nb": 17.4, "V": 14.0, "W": 21.0}}, "ground_state": {"method": "r²SCAN", "program": "our DFT code", "energy_above_hull_meV_per_atom": 53, "magnetic_order": "antiferromagnetic"}, "run_times": {"this_property": ["Our DFT code, r²SCAN single point with Bader charges (22 atoms, 288 k-points, spin-polarised): 3.0 min on 16 vCPUs (AMD EPYC)."]}}